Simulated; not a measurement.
{"formula": "BaAl2(P2O7)2", "space_group": "P-1", "property": "point defect", "of": {"defect": "Si on Al's site"}, "method": {"name": "HSE06 supercell at one k-point, with the atoms held where r²SCAN left them after a search in PBEsol, and corrected for its size", "program": "VASP 6.6.1, with our DFT code for the band gap and the permittivities, and pydefect 0.10.1 for the correction"}, "notes": ["Charges from +1 to −1 were calculated, in a supercell of 84 atoms whose images lie 9.6 Å apart. There, at one mean-value k-point, away from Γ, VASP relaxed eleven defect structures with PBEsol, and then, with r²SCAN, the best at each charge that the defect held. A relaxation stops, often at its first step in the second functional, once it is predicted to gain under 4 meV more in the first or 8 meV in the second, and that gain is counted. One that runs out of steps may have up to 50 meV left. The size correction (after Kumagai and Oba) uses a static permittivity of 5.5 to 7.7 by axis.", "Only the nearest neighbours are listed, so longer bonds may be left out.", "The remaining notes are on the crystal's structure and ground state.", "The gap in r²SCAN is typically 20 to 30% too narrow, by our tests."], "caution": "Some of these results are doubtful; see the notes after them.", "values": {"host_band_gap_eV": 7.47, "stable_charges": [1, -1], "transition_levels": [{"charges": "+1/-1", "above_valence_band_eV": 6.24, "below_conduction_band_eV": 1.23}]}, "structure": {"cell": {"a": 6.041, "b": 6.088, "c": 7.778, "alpha": 96.59, "beta": 102.3, "gamma": 104.67}, "sites": [["Ba", "1a", 0, 0, 0], ["Al", "2i", 0.3775, 0.6907, 0.2293], ["P", "2i", 0.1808, 0.4648, 0.8073], ["P", "2i", 0.4881, 0.2444, 0.3372], ["O", "2i", 0.0747, 0.6762, 0.2627], ["O", "2i", 0.2259, 0.6382, 0.9772], ["O", "2i", 0.2464, 0.6144, 0.6593], ["O", "2i", 0.3238, 0.3692, 0.2371], ["O", "2i", 0.3328, 0.3001, 0.8288], ["O", "2i", 0.4293, 0.0077, 0.2225], ["O", "2i", 0.4789, 0.2409, 0.5271]], "relaxed_in": "r²SCAN", "starting_structure": "a guess, made by putting other elements into another crystal's structure, and relaxing or resizing it with learned potentials"}, "ground_state": {"method": "r²SCAN", "program": "our DFT code", "energy_above_hull_meV_per_atom": 0, "magnetic_order": "none"}, "notes_on_the_results": {"notes": ["VASP then ran HSE06 on three of the defect's structures and on the perfect cell, with the atoms held. Those are the states that were stable in r²SCAN or might become so, and the hybrid hasn't tested any other charge. The valence-band top is the perfect cell's highest level, moved by r²SCAN's step from its k-point to the true top, and the gap of 7.5 eV is HSE06's by our DFT code.", "As the Fermi level rises through the gap, the defect's charge goes from +1 to −1. (+1/−1) lies 6.24 eV above the valence-band top and 1.23 eV below the conduction-band bottom. It takes more than one electron at once (negative U), and there the charge 0 lies 0.47 eV higher.", "Counting from the valence-band top, the study from r²SCAN's energies, in the same gap, has (+1/0) at 5.67 eV; (0/−1) unsettled at 6.93 eV. That study's energy at a charge of 0 isn't plain r²SCAN's, whose self-interaction tends to spread a carrier. The trapped electron's energy is taken from its orbital, as calculated in the same structure without that carrier. Not all of that study's levels are settled.", "At a charge of +1, it has 6 O at 1.76 to 1.82 Å, where Al had 6 O at 1.86 to 1.93 Å. At a charge of −1, it has 3 O at 1.81 to 1.88 Å, where Al had 6 O at 1.86 to 1.93 Å (of which 3 O are now 2.51 to 2.55 Å away), and 3 O atoms have moved 0.6 to 0.8 Å away from the defect's site.", "With self-interaction taken out, the study in r²SCAN traps an electron 1.81 eV from the conduction-band bottom, at a charge of 0. Methods can differ by half an eV or more on such a carrier, even on one structure.", "HSE06 often makes so wide a gap too narrow, by a few tenths of an eV or, in the widest, by over 2 eV, so levels may lie further from one edge or both than is given, and one just inside the true gap may be missed."], "on_the_method": {"known_error": "Twenty donors' levels were 0.13 eV from measured ones on average, but the eight deeper than 0.1 eV were 0.3 off and the worst 1.2."}}, "run_times": {"this_property": ["Our DFT code, r²SCAN single point (21 atoms, 45 k-points): 14 s on 4 vCPUs (AMD EPYC).", "Our DFT code, HSE06 single point with band energies (21 atoms, 18 k-points, bands at 2 k-points): 75 s on 16 vCPUs (AMD EPYC).", "Our DFT code, r²SCAN single point with band energies (21 atoms, 80 k-points, bands at 4 k-points): 8 s on 16 vCPUs (AMD EPYC).", "Our DFT code, r²SCAN DFPT Γ-point phonons, permittivity and Born charges with their ground state (21 atoms, 45 k-points, further k-points of its own for the field's response): 46 s on 16 vCPUs (AMD EPYC).", "pydefect, finite-size charge corrections, 20 runs: 2 to 4 s each on 4 vCPUs (AMD EPYC), summing to 56 s.", "Its runs, timed or not, include those on the perfect crystal, and the semilocal search for the defect's structures."]}}